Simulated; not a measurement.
{"formula": "CdZnSe2", "space_group": "R3m", "property": "band gap under pressure", "method": {"name": "r²SCAN+rVV10, from cells of slightly less and more volume with the shape and atoms relaxed, at 0 K", "program": "dft", "known_error": "In our tests of r²SCAN on nine mostly stiff crystals without moments, the gap's dE/d ln V was on average 1.0 eV from the measured one and its dE/dP 7 meV per GPa, though a soft crystal's error per GPa can be many times that."}, "notes": ["The remaining notes are on the crystal's structure and ground state.", "The gap in r²SCAN+rVV10 is typically 20 to 30% too narrow, by our tests."], "values": {"gap_slope_with_pressure_meV_per_GPa": 39.6, "gap_slope_with_log_volume_eV": -2.33, "least_direct_gap_slope_with_log_volume_eV": -2.33, "hydrostatic_bulk_modulus_GPa": 59.0}, "structure": {"cell": {"a": 4.135, "c": 20.51}, "sites": [["Cd", "3a", 0, 0, 0], ["Zn", "3a", 0, 0, 0.4974], ["Se", "3a", 0, 0, 0.1282], ["Se", "3a", 0, 0, 0.6161]], "relaxed_in": "r²SCAN+rVV10", "starting_structure": "a calculated one from the Materials Project"}, "ground_state": {"method": "r²SCAN+rVV10", "program": "dft", "energy_above_hull_meV_per_atom": 27, "band_gap_eV": 1.18, "magnetic_order": "none"}, "notes_on_the_results": {"notes": ["With 2% less and more volume (steps of 0.02 in ln V), and the shape and atoms relaxed, the pressure changes by +1.23 and −1.13 GPa, which is a bulk modulus of 59.0 GPa. Each 1% of volume changes a by 0.36% and c by 0.28%.", "The r²SCAN+rVV10 gap changes by +47 meV when squeezed and by −46 meV when stretched, so dE/d ln V is −2.33 eV and dE/dP is 39.6 meV per GPa.", "The gap stays direct, so the least direct gap has nearly the same slope.", "The remaining notes are on the crystal's structure and ground state.", "Another structure of this formula, one built by analogy in space group I-42d, lies 23 meV per atom below the crystal."]}, "run_times": {"this_property": ["r²SCAN+rVV10 relaxation in a fixed cell, 5 runs (4 atoms, 392 k-points): from 11 s (1 step) to 19 s (3 steps) on 4 vCPUs, summing to 74 s.", "r²SCAN+rVV10 single point with band energies, 3 runs (4 atoms, 108 k-points, bands at 39 k-points): 5 to 7 s each on 4 vCPUs (AMD EPYC), summing to 18 s.", "Together these used 6.1 vCPU-minutes."]}}